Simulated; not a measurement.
{"formula": "La5Ni2Au5", "space_group": "C2/m", "property": "orbital make-up of the electronic states", "method": {"name": "r²SCAN, with Löwdin's projections of the states", "program": "our DFT code", "known_error": "In our tests on 61 crystals, our DFT code and VASP agreed within 0.05 eV on a centre and 1 point on a share nine times in ten, but another choice of orbitals often changes a share by 10 to 60% of itself, and typically moves a centre by 0.1 eV, or by 0.3 for an early metal's d and 0.7 for a metal's p."}, "notes": ["Our DFT code projects the states on free atoms' orbitals, made orthogonal by Löwdin's method, and our own script averages over energy, so counts and shares are approximate.", "A shell's centre is the mean energy of the middle 80% of its filled states, over all its element's atoms, and its marks are the means around their 10% and 90% points. Its count includes its share of the bonds, so a formally empty shell has one too.", "Energies are from the Fermi level, and states are counted down to −12 eV, or −17 for La 5d. A shell may have gaps between its marks, so its centre is a mean and needn't be a level. Weight in a distant band can pull a mark far out, and the centre too.", "Densities of states are of both spins, and are converged to about 5%, except beside narrow peaks and in dips. Those at the Fermi level are averaged over about 0.1 eV, so beside a steep edge they take in its tail.", "The rest of the states lies in shells that aren't named, such as most elements' outer s, or in no orbital, as between the atoms. Most metals' empty p shells aren't projected on, so their neighbours' counts and shares take in part of that weight.", "The d shell of La is wide enough to take in part of the neighbours' states, so its weight in the filled states and at the Fermi level can be too high.", "The f shell of La is empty in the free atom, so its count is mixed in from other states, and its weight in the filled states and at the Fermi level depends much on the projection.", "These states are calculated without spin–orbit coupling, which would split Au 5d."], "structure": {"cell": {"a": 16.739, "b": 4.026, "c": 11.945, "beta": 132.66}, "sites": [["La", "2a", 0, 0, 0], ["La", "4i", 0.1034, 0, 0.4049], ["La", "4i", 0.1949, 0, 0.8116], ["Ni", "4i", 0.3726, 0, 0.7476], ["Au", "2d", 0, 0.5, 0.5], ["Au", "4i", 0.2526, 0, 0.3246], ["Au", "4i", 0.4252, 0, 0.1363]], "relaxed_in": "r²SCAN", "starting_structure": "a calculated one from the Alexandria database"}, "values": {"filled_shells": {"La 5d": {"electrons_per_atom": 2.2, "centre_eV": -2.43, "lower_mark_eV": -5.4, "upper_mark_eV": -0.3}, "La 4f": {"electrons_per_atom": 0.2, "centre_eV": -2.18, "lower_mark_eV": -5.2, "upper_mark_eV": -0.2}, "Ni 3d": {"electrons_per_atom": 8.9, "centre_eV": -1.56, "lower_mark_eV": -2.5, "upper_mark_eV": -1.0}, "Au 5d": {"electrons_per_atom": 9.5, "centre_eV": -4.99, "lower_mark_eV": -5.6, "upper_mark_eV": -4.1}}, "states_at_the_fermi_level_per_eV_per_atom": 0.64, "mean_states_per_eV_per_atom_in_ranges_from_the_fermi_level": {"−1.5 to 0 eV": 0.88, "−0.3 to 0 eV": 0.65, "0 to 0.3 eV": 0.65, "0 to 1.5 eV": 0.97}, "shares_at_the_fermi_level_percent": {"La 5d": 56, "Ni 3d": 10, "La 4f": 6, "Au 5d": 4, "the rest": 24}, "states_at_the_fermi_level_per_eV_per_atom_of_its_element": {"La 5d": 0.86, "La 4f": 0.094, "Ni 3d": 0.39, "Au 5d": 0.063}}, "ground_state": {"method": "r²SCAN", "program": "our DFT code", "energy_above_hull_meV_per_atom": 43, "magnetic_order": "none"}, "notes_on_the_results": {"notes": ["Within 1.5 eV of the Fermi level the density of states, per eV and atom and averaged over about 0.1 eV, is highest (2.66) at the lower end of that range. Within 1.5 eV of the Fermi level it is lowest (0.58) at −0.40 eV."]}, "run_times": {"this_property": ["Our DFT code, r²SCAN single point with density of states (12 atoms, 9×9×9 k-mesh, 17×17×17 k-mesh for the density of states): 4.4 min on 16 vCPUs (AMD EPYC)."]}}